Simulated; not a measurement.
{"material": "amorphous Zr₈₇Ti₁₃ oxide", "nominal_atomic_percent": {"O": 66.67, "Ti": 4.33, "Zr": 29.0}, "how_its_cells_were_made": "The learned potential PET-MAD-S 1.6 cooled 6 melts of about 100 atoms (starting temperature 3500 to 4000 K) at 78 to 240 K/ps, with its pressure corrected to DFT's, to 45% of their starting temperature, and then to 300 K in a few ps. VASP, in r²SCAN+rVV10 without spin, then relaxed each glass's atoms and volume at 0 K. Springs kept the hot anions from pairing. So fast a quench leaves more disorder than a real glass has, and the composition may really crystallise or unmix.", "cells": 6, "density": {"method": "The volume that VASP's r²SCAN+rVV10 gave after the learned potential's quench.", "known_error": "It was 4% from the measured density (root mean square) in 45 oxide glasses and dense films.", "g_per_cm3": 5.37}, "thermal_conductivity": {"method": "Calculated by the harmonic theory of Allen and Feldman, in r²SCAN+rVV10 without spin, by our plane-wave PAW DFT code. That relaxed each cell's atoms again at its volume, to 0.003 eV/Å, and found its force constants by perturbation theory, at 500 eV and Γ. They were interpolated to 4×4×4 wavevectors, with the long-ranged forces of the Born charges. A mode's diffusivity sums its couplings to the others by the heat flux, and we gave that sum's delta function a Gaussian's standard deviation of 1.1 to 1.2 meV, which is four spacings of the lower half of the modes. The modes have Bose–Einstein statistics, and the structure is frozen at every temperature. Anharmonicity, the long free paths of sound waves, any electrons' heat and a film's interfaces are left out.", "known_error": "It usually reads low, and it failed its check on films. For about 55 bulk oxide glasses at room temperature, it gave a median 0.8 of the measured value, and 0.65 to 1.1 for eight in ten. About a quarter of those were measured as diffusivities, which we multiplied by our own heat capacities. For 19 oxide and nitride films the median was 0.8 too, but that range was 0.5 to 1.6, and it predicted the changes between one laboratory's films no better than assuming none. In–Zn and In–Ga–Zn oxides read 0.45 to 0.75, and no oxide of Hf or Zr could be checked. Other temperatures are nearly unchecked, and the cold values can be much lower still, as Si₃N₄'s was at 100 K.", "numerical_tests": "In tests on three to fourteen oxide cells each, other k-points, a higher cutoff or HSE06 moved the value at 300 K by under 2%. Twice the atoms moved Al₂O₃'s by 2%, and SiO₂'s by −1 ± 8%. VASP's force constants, with our own sum, agreed within 3% in two cells.", "cautions": ["Some of these results are doubtful; see the notes after them."], "at_300_k_w_per_m_k": 1.1, "its_standard_error_over_the_cells": 0.02, "by_cell_at_300_k_w_per_m_k": {"1": 1.03, "2": 1.11, "3": 1.16, "4": 1.14, "5": 1.11, "6": 1.04}, "thermal_diffusivity_at_300_k_mm2_per_s": 0.426, "by_temperature_w_per_m_k": {"100 K": 0.512, "150 K": 0.74, "200 K": 0.904, "250 K": 1.02, "300 K": 1.1, "400 K": 1.2, "500 K": 1.25, "600 K": 1.28}, "notes_on_the_results": {"cautions": ["In cell 1, some interpolated modes away from Γ are imaginary, and are left out."]}}, "minimum_thermal_conductivity": {"method": "Cahill and Pohl's formula, for comparison, with the speeds of sound from Voigt's averages of VASP's r²SCAN+rVV10 elastic constants. For those a learned potential proposed how the ions follow a strain.", "known_error": "For about 75 oxides and nitrides, the value at 300 K was a median 1.0 times the measured one, and 0.7 to 1.6 for eight in ten. Such cells' Young's moduli average about a fifth under the measured ones, so the speeds are probably a tenth low.", "longitudinal_and_transverse_speeds_km_per_s": [6.2, 3.17], "at_300_k_w_per_m_k": 1.1, "at_high_temperature_w_per_m_k": 1.3}, "thermodynamics": {"method": "Our harmonic sums over the same r²SCAN+rVV10 modes of our DFT code, at constant volume.", "known_error": "They weren't checked against measurements. They leave out anharmonicity, expansion, the glass transition and the configurational entropy.", "heat_capacity_j_per_g_k": {"100 K": 0.179, "150 K": 0.287, "200 K": 0.372, "250 K": 0.434, "300 K": 0.479, "400 K": 0.536, "500 K": 0.568, "600 K": 0.587}, "vibrational_entropy_at_300_k_j_per_k_and_mole_of_atoms": 18.4, "zero_point_energy_mev_per_atom": 69.3}, "vibrations": {"method": "Our sums over the same harmonic r²SCAN+rVV10 modes and Allen–Feldman diffusivities of our DFT code, with the cells pooled. A participation ratio is 1 where all atoms share a mode's energy equally.", "known_error": "They weren't checked against measurements. In four cells of various glasses, VASP's wavenumbers agreed within about 5 cm⁻¹ (root mean square). So small a cell describes the lowest band poorly, and overstates a localised mode's participation ratio.", "columns": ["per cent of the modes", "their mean diffusivity in mm²/s", "per cent of the conductivity at 300 K", "their mean participation ratio at Γ", "per cent of the infrared intensity at Γ, by the Born charges of every cell"], "by_wavenumber_per_cm": {"0 to 50": [1.0, 1.364, 4.1, 0.19, 0.1], "50 to 100": [4.7, 0.699, 10.2, 0.28, 1.0], "100 to 150": [8.2, 0.555, 13.7, 0.32, 1.6], "150 to 200": [9.0, 0.501, 13.3, 0.37, 4.4], "200 to 250": [9.0, 0.454, 11.6, 0.43, 7.0], "250 to 300": [9.1, 0.401, 9.9, 0.46, 11.0], "300 to 350": [8.6, 0.363, 8.0, 0.48, 14.0], "350 to 400": [8.3, 0.342, 6.8, 0.45, 15.4], "400 to 450": [7.9, 0.339, 6.0, 0.41, 14.0], "450 to 500": [7.3, 0.326, 4.9, 0.4, 9.8], "500 to 550": [7.0, 0.292, 3.9, 0.35, 7.1], "550 to 600": [5.5, 0.282, 2.7, 0.33, 5.7], "600 to 650": [3.3, 0.248, 1.3, 0.29, 2.3], "650 to 700": [3.4, 0.307, 1.4, 0.3, 1.5], "700 to 750": [3.7, 0.299, 1.4, 0.25, 2.0], "750 to 800": [2.4, 0.251, 0.7, 0.18, 1.5], "800 to 850": [1.2, 0.136, 0.2, 0.07, 0.9], "850 to 900": [0.3, 0.158, 0.0, 0.03, 0.4], "900 to 950": [0.1, 0.057, 0.0, 0.02, 0.1]}}, "dielectric_response": {"method": "Perturbation theory in r²SCAN+rVV10 by our DFT code, on a shifted 2×2×2 mesh, with the ions' part from the harmonic modes at Γ. One soft mode can dominate that part in a cell, so these are medians over every cell.", "known_error": "These weren't themselves checked against measurements. In 356 oxide cells both constants were a median 2% above those of a method in VASP, whose static constant erred by about 25% against measured oxides. That one was 1.6 to 1.8 times too high for five of nine films with much La or Zr, and only 0.4 to 0.6 of the four highest measured constants, those of Nb₂O₅, SrTa₂O₆, LaLuO₃ and a bismuth borate.", "electronic_dielectric_constant": 4.95, "static_dielectric_constant": 26.4, "mean_born_charges_e": {"O": -2.6, "Ti": 4.9, "Zr": 5.26}}, "notes_on_the_results": {"remarks": ["1 of the 6 melts showed Bragg peaks at first, and ended amorphous only when cooled again, faster."]}, "run_times": ["r²SCAN+rVV10 relaxation, perturbation theory with a field and Allen–Feldman sums in our DFT code, 6 runs (99 to 102 atoms): 493 to 688 s each on 16 vCPUs (AMD EPYC)."]}